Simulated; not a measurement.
{"step": "CHNH* → CNH* + H*", "face": "Mo(110)", "about": "Part of a network of reactions for the thermal atomic layer deposition of Mo on itself. The slab was cut from the crystal at rev-vdW-DF2's lattice (a = 3.149 Å), and is 6.7 Å thick, with its lowest 50% of atoms held. In rev-vdW-DF2's tests of this slab with Cl, CO and an adatom, a finer k-mesh than the energies' moved an energy of adsorption by up to 0.03 eV (1.5%), a wider cell (where the site was the same) by 0.02 eV (0.8%), and more held layers by 0.02 eV (0.9%), where the percentages are of those energies' mean size. ", "method": "Plane-wave PAW DFT in our DFT code. rev-vdW-DF2 made the structures and vibrations, from starts that learned potentials proposed, and r²SCAN+rVV10, optB88-vdW and RPBE are single points on those structures. optB88-vdW is close kin to rev-vdW-DF2, so their agreement shows little, and RPBE has no dispersion, so it binds large fragments too weakly. A star marks what is adsorbed. Each fragment is alone in its cell on a clean face, where a film that grows is crowded and rough. Energies are electronic, with no zero-point energy unless they say so. The slab is Mo64, with its lowest 32 atoms held, in a cell of 1.12 nm² by 22.5 Å, with a dipole correction. Its k-mesh is 2×2 shifted for structures and 3×3 for energies, which are extrapolated from a Gaussian smearing of 0.2 eV. Each energy had a search for lower electronic states. rev-vdW-DF2's also tested for a magnet, and the other methods have spin only where it found one. Wavenumbers are with the slab held still, so by the reduced mass the stretch of a bond to one of its atoms is too low, by up to about half where that atom is much the lighter. Reactants and products are each at their lowest found, and apart, from runs that aren't among those timed here. Atoms count as bonded within 1.22 times the sum of their covalent radii plus 0.1 Å, and hollows of different stacking aren't told apart.", "search": "The learned potential PET-MAD began 18 scans and 40 guesses with the bonds half made, and refined the lowest, which it also tried at 24 other places. Another learned potential climbed from 32 copies of the lowest tops. DFT tried 3 of the lowest paths, and a lower one may exist. Moves between sites and conformers are taken to be faster than the step. One calculator jumped between all these structures, which is the likely cause of any warning on its trajectory's energy.", "known_errors": ["Against 15 barriers of small molecules on Ru, Rh, Ir and NiAl, derived from measurements (three are those of functionals that match molecular beams, one of them RPBE), the mean absolute error was 0.41 eV (46% of the mean size) in rev-vdW-DF2, 0.50 (55%) in r²SCAN+rVV10, 0.35 (39%) in optB88-vdW and 0.16 (18%) in RPBE. On average rev-vdW-DF2 put the 7 from the gas 0.56 eV (77%) too low, the 5 splittings on the surface 0.29 eV (31%) too low and the 3 recombinations 0.28 eV (22%) too high. In rev-vdW-DF2, 29 differences between them of over 0.2 eV (0.87 on average) were 58% off, and 86% had the right sign. So rev-vdW-DF2 missed our pass mark (0.2 eV and 25%, with differences under 50% off and 85% right in sign). RPBE met it. Trends between faces are barely tested. No measured case had a halogen, a precursor or a large ligand, or was on Mo or a silicide.", "A random 162 steps were searched again on PET-MAD alone, about three times as hard and from another seed. In rev-vdW-DF2 its top was over 0.1 eV lower (about 14% of a typical barrier) in 24, and that much higher in 11. Only 10 of the lower ones were converged saddles that lead to the products, and those were at most 0.5 eV lower.", "As a test of the program alone, VASP made r²SCAN+rVV10 single points on the same structures for 1099 steps of smaller fragments without spin. Its barriers differed from our DFT code's by a mean 0.004 eV (0.6% of their mean size), and by at most 0.03."], "outcome": "The top is a saddle that was converged on DFT's forces, with a negative curvature along its mode. DFT relaxations from its two sides gave the structures before and after it. Those could stop at 0.05 eV/Å, so either may be a shelf and no true minimum.", "top_above_the_reactants_eV": {"rev-vdW-DF2": 1.13, "r²SCAN+rVV10": 1.17, "optB88-vdW": 1.16, "RPBE": 1.11, "range": "0.06 eV, 5% of their mean size (0.04 eV without RPBE)"}, "reaction_energy_eV": {"rev-vdW-DF2": -0.05, "r²SCAN+rVV10": -0.1, "optB88-vdW": -0.03, "RPBE": -0.01, "range": "0.09 eV, of values near zero (0.07 eV without RPBE)", "signs": "too near zero to tell"}, "rates": {"about": "By transition-state theory, at kT/h over the highest in free energy of the top and the two sides, with no tunnelling, diffusion or count of equivalent paths. Where two fragments meet, a constant is per site, and is to be multiplied by both coverages. The adsorbate's atoms vibrate harmonically on a rigid slab, with imaginary modes and those under 50 cm⁻¹ raised to that, which understates the entropy of what is loosely bound.", "°C": [200, 300, 400], "forward": {"rev-vdW-DF2_zero_point_change_to_the_top_eV": -0.16, "rev-vdW-DF2_prefactor_over_the_top_at_300_°C_per_s": "1.2e+13", "log10_rate_constant_per_s": {"rev-vdW-DF2": [2.6, 4.5, 5.9], "r²SCAN+rVV10": [2.2, 4.2, 5.6], "optB88-vdW": [2.3, 4.2, 5.6], "RPBE": [2.8, 4.7, 6.0], "range": [0.6, 0.5, 0.4], "range_without_RPBE": [0.4, 0.3, 0.3]}}, "backward": {"rev-vdW-DF2_zero_point_change_to_the_top_eV": -0.03, "rev-vdW-DF2_prefactor_over_the_top_at_300_°C_per_s": "1.4e+13", "log10_rate_constant_per_s": {"rev-vdW-DF2": [0.9, 3.1, 4.6], "r²SCAN+rVV10": [-0.1, 2.3, 4.0], "optB88-vdW": [0.8, 3.0, 4.6], "RPBE": [1.5, 3.6, 5.1], "range": [1.6, 1.3, 1.1], "range_without_RPBE": [1.0, 0.8, 0.6]}}}, "in_rev-vdW-DF2": {"apart": {"CHNH*": "C to 3 Mo; N to 3 Mo", "CNH*": "C to 3 Mo; N to 3 Mo", "H*": "H to 3 Mo"}, "along_the_path": {"before": {"eV_against_the_top_on_the_structures_mesh": -0.7, "parting_C1–H2_Å": 1.1, "bonded": "C to 3 Mo; N to 2 Mo"}, "top": {"eV_against_the_top_on_the_structures_mesh": 0.0, "parting_C1–H2_Å": 1.43, "bonded": "C to 3 Mo; H to 1 Mo; N to 2 Mo"}, "after": {"eV_against_the_top_on_the_structures_mesh": -1.11, "parting_C1–H2_Å": 3.51, "bonded": "C to 3 Mo; H to 3 Mo; N to 3 Mo"}}, "at_the_top": {"bonds_to_the_slab_Å": {"C1–Mo(s)": [1.97, 2.3, 2.4], "H2–Mo(s)": [1.84], "N3–Mo(s)": [2.19, 2.25]}, "own_bonds_Å": {"C1–N3": 1.34, "N3–H4": 1.02}, "bader_charge_e": -1.09, "bader_charges_e": {"C1": -0.16, "H2": -0.1, "N3": -1.25, "H4": 0.41}, "work_function_eV": {"clean": 4.84, "with_it": 4.45}, "d_band_centre_of_the_bonded_atoms_when_clean_eV": -0.21, "largest_move_of_a_slab_atom_Å": 0.18, "wavenumbers_cm-1": "882i 234 256 307 398 474 582 676 1024 1305 1608 3401", "structure_Å": "C1 0.00 0.00 1.41; H2 -1.22 -0.72 1.61; N3 -0.04 1.29 1.79; H4 0.03 1.62 2.76; Mo(s) -0.46 -1.35 0.06; Mo(s) -1.42 1.41 0.09; Mo(s) 1.41 1.23 0.07"}}, "run_times": ["a search for a fragment's poses with the learned potential PET-MAD (68 atoms): 68 s on 16 vCPUs (AMD EPYC).", "a search for a step's saddles with the learned potential PET-MAD (68 atoms): 302 s on 16 vCPUs (AMD EPYC).", "rev-vdW-DF2 search for a saddle and its ends in our DFT code, with the learned potential PET-MAD choosing the steps (68 atoms): 751 s on 16 vCPUs (AMD EPYC).", "rev-vdW-DF2 relaxation of a slab in our DFT code (64 atoms): 29 s on 16 vCPUs (AMD EPYC).", "rev-vdW-DF2 single point on a slab in our DFT code, with a search for lower electronic states, 3 runs (64 to 68 atoms): 19 to 432 s each on 16 vCPUs (AMD EPYC, Intel Xeon).", "r²SCAN+rVV10 single point on a slab in our DFT code, with a search for lower electronic states, 2 runs (64 to 68 atoms): 109 to 123 s each on 16 vCPUs (AMD EPYC).", "optB88-vdW single point on a slab in our DFT code, with a search for lower electronic states, 2 runs (64 to 68 atoms): 37 to 47 s each on 16 vCPUs (AMD EPYC).", "RPBE single point on a slab in our DFT code, with a search for lower electronic states, 2 runs (64 to 68 atoms): 32 to 35 s each on 16 vCPUs (AMD EPYC).", "searches for saddles and their ends with a learned potential, and not DFT (68 atoms): 23 s on one shared H100.", "rev-vdW-DF2 force constants of an adsorbate by finite differences in our DFT code (68 atoms): 261 s on 16 vCPUs (AMD EPYC)."]}